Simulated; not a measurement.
{"material": "amorphous Sm₀.₈Zr₀.₂O₁.₁₆N₀.₂₉ on 4H-SiC", "family": "amorphous insulators on GaN and silicon carbide", "design": {"channel": "4H-SiC", "host": "Sm", "guest": "Zr", "share": 0.2, "nitrogen": 0.2}, "what": "one cell of amorphous Sm₀.₈Zr₀.₂O₁.₁₆N₀.₂₉", "formula": "Sm32Zr8N12O46", "method": "Quenched from the melt with the learned potential PET-MAD, which also gave the vibrations, and relaxed with its cell in r²SCAN (our DFT code). The gap with vibrations is from one snapshot, so its difference from the gap at rest is noisy. A gap is at Γ. It passes over one filled level for every 20 anions, and up to as many empty ones that are spread over fewer than ten atoms. The optical permittivity is from r²SCAN in VASP.", "check_against_measurements": {"summary": "Barriers for holes were compared with 18 photoemission values from three groups, mostly of simple oxides on GaN. A change of insulator within one group's values was 0.63 eV off, against 1.03 eV for predicting no change, but among the metal oxides alone it was hardly better than predicting no change. Barriers for electrons failed the same check (1.6 eV off, no better than no change), and oxynitrides, the interface's own dipole and the other properties are unchecked.", "properties": {"barrier for holes": {"bar": "missed, with an error in a change of 0.63 eV, where 0.5 was allowed and predicting no change gives 1.03", "least_change_taken_as_resolved": "0.65 eV"}}, "failed": {"barrier for electrons": "an error in a change of 1.63 eV, against a bar of 0.50 and 1.60 for predicting no change"}}, "known_limit": "Against 12 measured cases on GaN and SiC, ten of this method's conduction edges were within about 0.8 eV, as often high as low. MgO's was about 3 eV too low, and that of an oxide of Al and Ti 1.5 eV too high. So a change in the barrier for electrons between insulators was no better than predicting none. Where our DFT code holds a lanthanide's 4f shell in the core, it uses pslibrary's PAW files with an added f projector. That projector was set by agreement with VASP, so a repeat in VASP isn't wholly independent.", "caveats": ["The learned potential treated Sm as Y. DFT has Sm with its 4f shell in the core, so the edges leave out any 4f levels.", "By our own rule, a cell is partly crystallised if its cations' strongest Bragg peak is over half a perfect crystal's. Glassy ones have 0.15 to 0.4 of it, and some lie between.", "The hybrid's gaps of these glasses can miss those of real films by about 2 eV either way. Silica's is 9.9 eV against a measured 8.9 (Afanas'ev and Stesmans, 2000), and MgO's barriers on GaN are 2.3 eV for holes and 0.1 for electrons, against a measured 1.2 and 2.8 (Supardan and colleagues, 2019)."], "quench_ps": 14.4, "partly_crystallised": false, "density_g_cm3": 6.595, "optical_permittivity_zz": 4.569, "gap_ev": {"r2scan": 2.953, "hse06": 3.727, "dielectric_dependent_pbe0": 4.216, "dielectric_dependent_pbe0_with_vibrations": 4.004}, "cations": {"Sm": {"anions_around": 5.812, "median_bond_angstrom": 2.361}, "Zr": {"anions_around": 5.5, "median_bond_angstrom": 2.126}}, "largest_force_left_ev_angstrom": 0.018, "structure_from_learned_potential": {"lattice_angstrom": [[11.5, 0.0, 0.0], [0.0, 11.5, 0.0], [0.0, 0.0, 11.5]], "sites_fractional": [["Sm", 0.5738, 0.6424, 0.2074], ["O", 0.9426, 0.4811, 0.1463], ["N", 0.3874, 0.9372, 0.3486], ["Zr", 0.7405, 0.2396, 0.7583], ["Sm", 0.1042, 0.3899, 0.0622], ["Sm", 0.2608, 0.0474, 0.4594], ["Sm", 0.8275, 0.4177, 0.284], ["Sm", 0.6107, 0.7852, 0.8914], ["O", 0.3816, 0.2053, 0.4012], ["N", 0.6541, 0.3128, 0.9249], ["O", 0.1576, 0.7071, 0.3591], ["Sm", 0.3317, 0.6197, 0.3526], ["N", 0.6423, 0.1255, 0.6698], ["Zr", 0.2824, 0.88, 0.2212], ["N", 0.1854, 0.2515, 0.1763], ["Sm", 0.3286, 0.3399, 0.2694], ["Sm", 0.8238, 0.6932, 0.7087], ["O", 0.2347, 0.5861, 0.8698], ["Sm", 0.84, 0.3079, 0.0202], ["Zr", 0.5392, 0.5678, 0.5493], ["O", 0.1347, 0.0277, 0.9934], ["O", 0.689, 0.7303, 0.0792], ["Zr", 0.7819, 0.1166, 0.3061], ["O", 0.964, 0.7213, 0.0839], ["Zr", 0.7578, 0.7349, 0.4416], ["Sm", 0.2906, 0.3401, 0.5427], ["O", 0.3824, 0.9723, 0.5994], ["O", 0.1903, 0.4468, 0.6676], ["Sm", 0.4894, 0.0881, 0.2666], ["Sm", 0.5823, 0.2719, 0.5149], ["Sm", 0.0574, 0.8593, 0.6691], ["O", 0.6767, 0.8917, 0.4667], ["Zr", 0.8127, 0.4377, 0.5757], ["O", 0.9227, 0.9298, 0.9817], ["Sm", 0.4908, 0.8532, 0.4815], ["Sm", 0.3202, 0.6187, 0.0425], ["O", 0.9429, 0.4546, 0.9226], ["Sm", 0.3112, 0.9191, 0.9381], ["O", 0.8065, 0.1459, 0.9137], ["N", 0.4578, 0.2296, 0.133], ["Sm", 0.5451, 0.3901, 0.0796], ["O", 0.1008, 0.9693, 0.526], ["O", 0.8974, 0.9941, 0.2354], ["O", 0.4193, 0.7765, 0.8834], ["O", 0.174, 0.8555, 0.8255], ["Sm", 0.9981, 0.1492, 0.5792], ["Sm", 0.0628, 0.5386, 0.7945], ["O", 0.4717, 0.4281, 0.4699], ["O", 0.6621, 0.9422, 0.9675], ["N", 0.5827, 0.6805, 0.3892], ["O", 0.4568, 0.4982, 0.955], ["O", 0.6668, 0.0466, 0.1761], ["Sm", 0.0295, 0.6268, 0.2401], ["O", 0.9466, 0.5377, 0.6476], ["Sm", 0.7827, 0.8941, 0.1119], ["Sm", 0.3338, 0.4231, 0.8072], ["N", 0.9545, 0.0324, 0.728], ["N", 0.8615, 0.2409, 0.2113], ["O", 0.4268, 0.0763, 0.8996], ["O", 0.3903, 0.7276, 0.1949], ["N", 0.7229, 0.5995, 0.5681], ["O", 0.1669, 0.2036, 0.5253], ["O", 0.2329, 0.4655, 0.4067], ["O", 0.6896, 0.8323, 0.7277], ["O", 0.1882, 0.5396, 0.1504], ["Sm", 0.6029, 0.1137, 0.9955], ["O", 0.7233, 0.6225, 0.8653], ["Sm", 0.4564, 0.1003, 0.7154], ["Sm", 0.7685, 0.9671, 0.6175], ["O", 0.8764, 0.0663, 0.4573], ["Sm", 0.6056, 0.4839, 0.8188], ["N", 0.4606, 0.557, 0.7112], ["Sm", 0.9831, 0.9032, 0.3866], ["O", 0.1477, 0.6897, 0.6441], ["O", 0.887, 0.2871, 0.6609], ["O", 0.1431, 0.9774, 0.2831], ["Sm", 0.3224, 0.6971, 0.7229], ["O", 0.8695, 0.7555, 0.3057], ["O", 0.7477, 0.3457, 0.4395], ["Sm", 0.8349, 0.596, 0.0222], ["O", 0.435, 0.499, 0.2083], ["O", 0.4032, 0.276, 0.6833], ["O", 0.3584, 0.9922, 0.1152], ["N", 0.6697, 0.3812, 0.6669], ["Zr", 0.9705, 0.0752, 0.8961], ["O", 0.2091, 0.7928, 0.0585], ["N", 0.8915, 0.8088, 0.5598], ["Sm", 0.0466, 0.1177, 0.1686], ["O", 0.6261, 0.1439, 0.385], ["O", 0.392, 0.6923, 0.5289], ["Sm", 0.2972, 0.1755, 0.0326], ["O", 0.0058, 0.2212, 0.9999], ["O", 0.2395, 0.3309, 0.9389], ["Zr", 0.0568, 0.8147, 0.9646], ["O", 0.9773, 0.7142, 0.8392], ["O", 0.9446, 0.5215, 0.3974], ["Sm", 0.0939, 0.5649, 0.5151], ["O", 0.7017, 0.4879, 0.1468]]}, "structure_after_r2scan": {"lattice_angstrom": [[11.455, 0.496, 0.249], [0.496, 11.895, 0.033], [0.249, 0.033, 11.937]], "sites_fractional": [["Sm", 0.5743, 0.6432, 0.2056], ["O", 0.9376, 0.4904, 0.157], ["N", 0.4007, 0.9377, 0.3386], ["Zr", 0.7388, 0.2388, 0.7613], ["Sm", 0.0939, 0.3908, 0.0564], ["Sm", 0.2606, 0.0521, 0.453], ["Sm", 0.8126, 0.4239, 0.2853], ["Sm", 0.6097, 0.8036, 0.9031], ["O", 0.3641, 0.2132, 0.3882], ["N", 0.6458, 0.3135, 0.9147], ["O", 0.1396, 0.7175, 0.3657], ["Sm", 0.3269, 0.6135, 0.3665], ["N", 0.6557, 0.1307, 0.6668], ["Zr", 0.2988, 0.8877, 0.2172], ["N", 0.1784, 0.2508, 0.1656], ["Sm", 0.3037, 0.3489, 0.2581], ["Sm", 0.8177, 0.6951, 0.7099], ["O", 0.1888, 0.6238, 0.9042], ["Sm", 0.8299, 0.3099, 0.0167], ["Zr", 0.5364, 0.5636, 0.5567], ["O", 0.1533, 0.0571, 0.9724], ["O", 0.6893, 0.7358, 0.0866], ["Zr", 0.7874, 0.1173, 0.2973], ["O", 0.9627, 0.7213, 0.0837], ["Zr", 0.7711, 0.711, 0.4352], ["Sm", 0.2775, 0.3402, 0.5383], ["O", 0.389, 0.9741, 0.587], ["O", 0.2177, 0.4378, 0.6945], ["Sm", 0.4945, 0.0961, 0.2672], ["Sm", 0.5875, 0.2754, 0.5234], ["Sm", 0.059, 0.8637, 0.6649], ["O", 0.6844, 0.8687, 0.4718], ["Zr", 0.8084, 0.4353, 0.589], ["O", 0.9586, 0.9261, 0.9813], ["Sm", 0.4954, 0.8421, 0.4744], ["Sm", 0.313, 0.6182, 0.0542], ["O", 0.9374, 0.4481, 0.928], ["Sm", 0.3027, 0.9231, 0.9358], ["O", 0.8084, 0.1445, 0.9122], ["N", 0.4558, 0.2312, 0.1288], ["Sm", 0.5386, 0.3902, 0.0787], ["O", 0.1017, 0.9707, 0.5218], ["O", 0.9123, 0.9966, 0.2307], ["O", 0.4189, 0.7686, 0.8823], ["O", 0.1665, 0.8529, 0.8255], ["Sm", 0.9838, 0.147, 0.5744], ["Sm", 0.0657, 0.523, 0.7951], ["O", 0.4659, 0.4375, 0.4766], ["O", 0.6933, 0.9403, 0.9752], ["N", 0.6064, 0.6615, 0.3854], ["O", 0.447, 0.5005, 0.9536], ["O", 0.6802, 0.0519, 0.1772], ["Sm", 0.0219, 0.6297, 0.2407], ["O", 0.9432, 0.5274, 0.6512], ["Sm", 0.81, 0.8841, 0.1182], ["Sm", 0.3677, 0.3926, 0.797], ["N", 0.9521, 0.0315, 0.7276], ["N", 0.8557, 0.2444, 0.2091], ["O", 0.4446, 0.0649, 0.893], ["O", 0.3798, 0.7232, 0.2086], ["N", 0.7119, 0.5985, 0.5875], ["O", 0.1553, 0.2075, 0.5323], ["O", 0.2091, 0.477, 0.4134], ["O", 0.6822, 0.8487, 0.7313], ["O", 0.1866, 0.5225, 0.1571], ["Sm", 0.6165, 0.1099, 0.9937], ["O", 0.7147, 0.6365, 0.8699], ["Sm", 0.4709, 0.0819, 0.7077], ["Sm", 0.767, 0.9638, 0.6047], ["O", 0.8715, 0.0604, 0.4494], ["Sm", 0.6075, 0.5, 0.824], ["N", 0.4563, 0.5499, 0.7127], ["Sm", 0.9969, 0.8975, 0.379], ["O", 0.1406, 0.6749, 0.6606], ["O", 0.8863, 0.2911, 0.6769], ["O", 0.1557, 0.9819, 0.2834], ["Sm", 0.3161, 0.6914, 0.7365], ["O", 0.8679, 0.7721, 0.3008], ["O", 0.7651, 0.3488, 0.4548], ["Sm", 0.8377, 0.602, 0.0164], ["O", 0.4282, 0.5011, 0.2116], ["O", 0.4139, 0.2569, 0.6595], ["O", 0.3659, 0.9882, 0.1056], ["N", 0.6637, 0.3809, 0.6725], ["Zr", 0.9786, 0.0671, 0.8924], ["O", 0.2075, 0.8041, 0.0613], ["N", 0.9129, 0.7856, 0.5542], ["Sm", 0.0511, 0.1142, 0.1521], ["O", 0.6297, 0.1544, 0.381], ["O", 0.3952, 0.6899, 0.5326], ["Sm", 0.3052, 0.1788, 0.0216], ["O", 0.9989, 0.2169, 0.9916], ["O", 0.2457, 0.3422, 0.9336], ["Zr", 0.0701, 0.774, 0.9514], ["O", 0.957, 0.6948, 0.8533], ["O", 0.9034, 0.5592, 0.3975], ["Sm", 0.0589, 0.606, 0.5143], ["O", 0.6982, 0.4826, 0.1346]]}, "run_times": ["r²SCAN and HSE06 on the channel's crystal in our DFT code (8 atoms): 8 s on 16 vCPUs (Intel Xeon).", "melt, quench and vibrations of the glass with PET-MAD, 6 runs (98 atoms): 1,745 to 1,805 s each on 4 vCPUs (AMD EPYC).", "r²SCAN relaxation of the glass in our DFT code, 6 runs (98 atoms): 233 to 670 s each on 16 vCPUs (Intel Xeon).", "levels of the glass in our DFT code, once with HSE06 and twice with dielectric-dependent PBE0, 6 runs (98 atoms): 422 to 755 s each on 16 vCPUs (Intel Xeon).", "melt and quench of the insulator on the channel with PET-MAD, 10 runs (265 atoms): 437 to 1,484 s each on 16 vCPUs (AMD EPYC, Intel Xeon).", "r²SCAN relaxation of the stack in our DFT code, 10 runs (361 atoms): 215 to 833 s each on 16 vCPUs (Intel Xeon)."]}